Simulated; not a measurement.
{"series": "Responses to fields and strains: HfO2 with 2n Sc on cation sites and n anion vacancies, in a cell of 32 formula units, as a (111) film at 0% strain", "what_changes": "the number n", "about": "These values are gathered from the members' own records, and the series may have further members that aren't given here. A pair of members is compared in the methods that have both. The methods disagree on it if two put it in opposite orders, each by more than any stated margin, and it's otherwise too close to tell if one is within that margin. Signs are counted likewise. A percentage is null where the mean size is within the margin. Agreement between methods doesn't show that they're right.", "quantities": [{"quantity": "the polar phase's static permittivity normal to the film", "methods_and_checks": ["DFT, for one domain at 0 K, from structures that the learned potential PET-MAD proposed. Each functional has its own relaxations. Against measurements, the static permittivity of stress-free cells in r²SCAN+rVV10 had errors of −31 to +145% (8 values) in HfO2 and its alloys and −11 to +27% (6 values) in ZrO2 and its alloys."], "members": [{"member": "n = 0 (Hf32O64)", "r²SCAN+rVV10": 21.0, "r²SCAN": 21.7, "PBEsol": 22.3, "LDA": 21.2}, {"member": "n = 1 (Hf30Sc2O63)", "r²SCAN+rVV10": 20.6, "r²SCAN": 21.2, "PBEsol": 21.9, "LDA": 20.8}, {"member": "n = 2 (Hf28Sc4O62)", "r²SCAN+rVV10": 21.0, "r²SCAN": 21.6, "PBEsol": 22.4, "LDA": 21.2}], "agreement": {"margin": 0.2, "all methods": {"on_each_member's_sign": {"agree": 3, "disagree": 0}, "on_each_pair's_order": {"agree": 2, "disagree": 0, "too_close_to_tell": 1}}, "r²SCAN against r²SCAN+rVV10": {"on_each_member's_sign": {"agree": 3, "disagree": 0}, "on_each_pair's_order": {"agree": 2, "disagree": 0, "too_close_to_tell": 1}, "mean_difference": 0.633, "mean_absolute_difference_as_percent_of_the_mean_size": 3.0, "mean_absolute_difference_in_changes_between_members_as_percent_of_their_mean_size": 25.0}, "PBEsol against r²SCAN+rVV10": {"on_each_member's_sign": {"agree": 3, "disagree": 0}, "on_each_pair's_order": {"agree": 2, "disagree": 0, "too_close_to_tell": 1}, "mean_difference": 1.33, "mean_absolute_difference_as_percent_of_the_mean_size": 6.4, "mean_absolute_difference_in_changes_between_members_as_percent_of_their_mean_size": 25.0}, "LDA against r²SCAN+rVV10": {"on_each_member's_sign": {"agree": 3, "disagree": 0}, "on_each_pair's_order": {"agree": 2, "disagree": 0, "too_close_to_tell": 1}, "mean_difference": 0.2, "mean_absolute_difference_as_percent_of_the_mean_size": 1.0, "mean_absolute_difference_in_changes_between_members_as_percent_of_their_mean_size": 0.0}}}, {"quantity": "the polar phase's e33, in C/m²", "methods_and_checks": ["DFT, for one domain at 0 K, from structures that the learned potential PET-MAD proposed. Each functional has its own relaxations. Signs are for an axis along the polarisation, as counted from the fluorite structure. This quantity wasn't checked against measurements in HfO2 or ZrO2."], "members": [{"member": "n = 0 (Hf32O64)", "r²SCAN+rVV10": -1.4, "r²SCAN": -1.28, "PBEsol": -1.34, "LDA": -1.47}, {"member": "n = 1 (Hf30Sc2O63)", "r²SCAN+rVV10": -1.18, "r²SCAN": -1.07, "PBEsol": -1.13, "LDA": -1.26}, {"member": "n = 2 (Hf28Sc4O62)", "r²SCAN": -0.78, "PBEsol": -0.8, "LDA": -0.89}]}, {"quantity": "the polar phase's d33 with its plane clamped, in pm/V", "methods_and_checks": ["DFT, for one domain at 0 K, from structures that the learned potential PET-MAD proposed. Each functional has its own relaxations. Signs are for an axis along the polarisation, as counted from the fluorite structure. This quantity wasn't checked against measurements in HfO2 or ZrO2."], "members": [{"member": "n = 0 (Hf32O64)", "r²SCAN+rVV10": -1.78, "r²SCAN": -1.98, "PBEsol": -1.74, "LDA": -1.45}, {"member": "n = 1 (Hf30Sc2O63)", "r²SCAN+rVV10": -1.35, "r²SCAN": -1.47, "PBEsol": -1.29, "LDA": -1.05}, {"member": "n = 2 (Hf28Sc4O62)", "r²SCAN": -1.96, "PBEsol": -1.75, "LDA": -1.51}]}, {"quantity": "the tetragonal phase's static permittivity normal to the film, with its fourfold axis at about 55° to the film's normal", "methods_and_checks": ["DFT, for one domain at 0 K, from structures that the learned potential PET-MAD proposed. Each functional has its own relaxations. Against measurements, the static permittivity of stress-free cells in r²SCAN+rVV10 had errors of −31 to +145% (8 values) in HfO2 and its alloys and −11 to +27% (6 values) in ZrO2 and its alloys."], "members": [{"member": "n = 0 (Hf32O64)", "r²SCAN+rVV10": 99.1, "r²SCAN": 168.5, "PBEsol": 103.1, "LDA": 62.5}, {"member": "n = 1 (Hf30Sc2O63)", "note": "In every method the tetragonal cell has distorted with the cell's own period, and only 30% of the Hf and Zr that could have eight bonds keep them. That can halve its permittivity.", "r²SCAN+rVV10": 26.9, "r²SCAN": 28.1, "PBEsol": 27.3, "LDA": 25.7}, {"member": "n = 2 (Hf28Sc4O62)", "note": "In every method the tetragonal cell has distorted with the cell's own period, and only 57 to 67% of the Hf and Zr that could have eight bonds keep them. That can halve its permittivity.", "r²SCAN+rVV10": 27.6, "r²SCAN": 28.5, "PBEsol": 28.0, "LDA": 27.1}], "agreement": {"margin": 0.6, "all methods": {"on_each_member's_sign": {"agree": 3, "disagree": 0}, "on_each_pair's_order": {"agree": 2, "disagree": 0, "too_close_to_tell": 1}}, "r²SCAN against r²SCAN+rVV10": {"on_each_member's_sign": {"agree": 3, "disagree": 0}, "on_each_pair's_order": {"agree": 2, "disagree": 0, "too_close_to_tell": 1}, "mean_difference": 23.8, "mean_absolute_difference_as_percent_of_the_mean_size": 46.5, "mean_absolute_difference_in_changes_between_members_as_percent_of_their_mean_size": 94.9}, "PBEsol against r²SCAN+rVV10": {"on_each_member's_sign": {"agree": 3, "disagree": 0}, "on_each_pair's_order": {"agree": 3, "disagree": 0}, "mean_difference": 1.6, "mean_absolute_difference_as_percent_of_the_mean_size": 3.1, "mean_absolute_difference_in_changes_between_members_as_percent_of_their_mean_size": 5.0}, "LDA against r²SCAN+rVV10": {"on_each_member's_sign": {"agree": 3, "disagree": 0}, "on_each_pair's_order": {"agree": 3, "disagree": 0}, "mean_difference": -12.8, "mean_absolute_difference_as_percent_of_the_mean_size": 24.9, "mean_absolute_difference_in_changes_between_members_as_percent_of_their_mean_size": 50.0}}}, {"quantity": "the monoclinic phase's static permittivity normal to the film, with its long axis (when stress-free) at about 55° to the film's normal, its twofold axis at about 55° to the film's normal and the normal within its acute angle", "methods_and_checks": ["DFT, for one domain at 0 K, from structures that the learned potential PET-MAD proposed. Each functional has its own relaxations. Against measurements, the static permittivity of stress-free cells in r²SCAN+rVV10 had errors of −31 to +145% (8 values) in HfO2 and its alloys and −11 to +27% (6 values) in ZrO2 and its alloys."], "members": [{"member": "n = 0 (Hf32O64)", "note": "In r²SCAN+rVV10, r²SCAN and LDA the monoclinic cell lies 25 to 27% of the way from the pure phase to the tetragonal phase, so its permittivity can be far from an undistorted one's.", "r²SCAN+rVV10": 20.1, "r²SCAN": 20.7, "PBEsol": 20.8, "LDA": 19.6}, {"member": "n = 1 (Hf30Sc2O63)", "note": "In r²SCAN+rVV10, PBEsol and LDA the monoclinic cell lies 25 to 28% of the way from the pure phase to the tetragonal phase, so its permittivity can be far from an undistorted one's.", "r²SCAN+rVV10": 20.9, "r²SCAN": 21.1, "PBEsol": 21.5, "LDA": 20.6}], "agreement": {"margin": 0.2, "all methods": {"on_each_member's_sign": {"agree": 2, "disagree": 0}, "on_each_pair's_order": {"agree": 1, "disagree": 0}}, "r²SCAN against r²SCAN+rVV10": {"on_each_member's_sign": {"agree": 2, "disagree": 0}, "on_each_pair's_order": {"agree": 1, "disagree": 0}, "mean_difference": 0.4, "mean_absolute_difference_as_percent_of_the_mean_size": 2.0, "mean_absolute_difference_in_changes_between_members_as_percent_of_their_mean_size": 50.0}, "PBEsol against r²SCAN+rVV10": {"on_each_member's_sign": {"agree": 2, "disagree": 0}, "on_each_pair's_order": {"agree": 1, "disagree": 0}, "mean_difference": 0.65, "mean_absolute_difference_as_percent_of_the_mean_size": 3.2, "mean_absolute_difference_in_changes_between_members_as_percent_of_their_mean_size": 12.5}, "LDA against r²SCAN+rVV10": {"on_each_member's_sign": {"agree": 2, "disagree": 0}, "on_each_pair's_order": {"agree": 1, "disagree": 0}, "mean_difference": -0.4, "mean_absolute_difference_as_percent_of_the_mean_size": 2.0, "mean_absolute_difference_in_changes_between_members_as_percent_of_their_mean_size": 25.0}}}]}